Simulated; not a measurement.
{"formula": "Y3AuZn", "space_group": "Cmcm", "property": "magnetic moments under pressure", "method": {"name": "r²SCAN, from cells of slightly less and more volume with the shape and atoms relaxed, at 0 K", "program": "dft", "known_error": "In our tests of r²SCAN on three strongly magnetic metals, the net moment's fall with pressure was within 12% of the measured one in two of them, but three times too small in YFe₂, and in 29 crystals whose d ln m/d ln V was 1 or more, another meta-GGA found no magnetic order in half, and typically differed by a factor of two in the rest."}, "notes": ["The values leave out spin–orbit coupling.", "The remaining notes are on the crystal's structure and ground state.", "r²SCAN can give a metal moments that are too large, or that the real one lacks, and can choose the wrong order."], "values": {"log_moment_slope_with_log_volume": -0.76, "hydrostatic_bulk_modulus_GPa": 65.6}, "structure": {"cell": {"a": 5.051, "b": 19.541, "c": 5.075}, "sites": [["Y", "4c", 0, 0.0667, 0.25], ["Y", "4c", 0, 0.2486, 0.25], ["Y", "4c", 0, 0.43, 0.25], ["Au", "4c", 0, 0.6601, 0.25], ["Zn", "4c", 0, 0.8442, 0.25]], "relaxed_in": "r²SCAN", "starting_structure": "a calculated one from the Alexandria database"}, "ground_state": {"method": "r²SCAN", "program": "dft", "energy_above_hull_meV_per_atom": 67, "magnetic_order": "antiferromagnetic"}, "notes_on_the_results": {"notes": ["With 2% less and more volume (steps of 0.02 in ln V), and the shape and atoms relaxed, in the same magnetic order, the pressure changes by +1.36 and −1.26 GPa, which is a bulk modulus of 65.6 GPa. Each 1% of volume changes a by 0.30%, b by 0.41% and c by 0.29%.", "The integral of the spin density's size, which is 0.24 μB per atom, changes by +1.47% when squeezed and by −1.59% when stretched, so d ln m/d ln V is −0.76."]}, "run_times": {"this_property": ["r²SCAN relaxation in a fixed cell, 7 runs (20 atoms, 192 k-points, spin-polarised): from 79 s (1 step) to 3.0 min (3 steps) on 16 vCPUs (Intel Xeon), summing to 15 min."]}}